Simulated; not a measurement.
{"formula": "CsBe2PuF8", "space_group": "R32", "property": "effective masses", "method": {"name": "r²SCAN without spin–orbit coupling or phonons, as the bare bands' conductivity masses, averaged over each edge's carriers at 300 K", "program": "The DFT code and BoltzTraP2 26.3.1"}, "notes": ["A carrier's mass is the harmonic mean over directions.", "The distance to the next band is the least at one k-point, among the states within 0.1 eV of the edge.", "A density-of-states mass is that of one band with both spins which would hold as many carriers.", "The moments are held in their order, which a real crystal may have lost at 300 K. Another order, even of nearly the same energy, can halve or double a heavy mass.", "Values are capped at 50 mₑ. A heavier mass is only rough, and the interpolation's noise can make it far too light.", "In reality an actinide's 5f bands are much changed by spin–orbit coupling and by correlation, which are left out, so the figures for any edge that is made of them are only a rough guide.", "Coordinates of k are in the reciprocal axes of the conventional cell.", "The remaining notes are on the crystal's structure and ground state.", "A partly filled 5f shell has several states in r²SCAN, and a calculation can end in one that is up to 0.1 eV per atom above the lowest, with another gap and another ranking of the magnetic orders.", "r²SCAN puts the filled 5f levels of plutonium too high and the empty ones too low, so the real gap may be much wider than r²SCAN's, as it was by 1.5 to 2 eV in our tests of three dioxides.", "With spin–orbit coupling a gap in r²SCAN is usually too narrow, so it needn't be nearer the real one than the gap without.", "r²SCAN can choose the wrong magnetic order, or give one to a crystal that really has none."], "caution": "Some of these results are doubtful; see the notes after them.", "values": {"electron_mass_mₑ": "over 50", "electron_masses_by_direction_mₑ": {"in the ab plane": "over 50", "along c": "over 50"}, "electron_density_of_states_mass_mₑ": 47, "effective_density_of_conduction_states_at_300_K_per_cm3": 8e+21, "conduction_bottom_at": "zone-boundary point k = (0, 0.5, 1)", "distance_to_the_next_conduction_band_of_its_spin_eV": 0.0, "distance_to_the_conduction_bottom_of_the_other_spin_eV": 1.58, "hole_mass_mₑ": "over 50", "hole_masses_by_direction_mₑ": {"in the ab plane": "over 50", "along c": "over 50"}, "hole_density_of_states_mass_mₑ": 31, "effective_density_of_valence_states_at_300_K_per_cm3": 4.3e+21, "valence_top_at": "zone-boundary point k = (0, 0.5, 1)", "distance_to_the_next_valence_band_of_its_spin_eV": 0.21, "distance_to_the_valence_top_of_the_other_spin_eV": "over 3"}, "structure": {"cell": {"a": 5.064, "c": 26.97}, "sites": [["Cs", "3a", 0, 0, 0], ["Be", "6c", 0, 0, 0.2438], ["Pu", "3b", 0, 0, 0.5], ["F", "6c", 0, 0, 0.2986], ["F", "18f", 0.0119, 0.2923, 0.2209]], "relaxed_in": "r²SCAN", "starting_structure": "a calculated one from the Alexandria database"}, "ground_state": {"method": "r²SCAN", "program": "dft", "energy_above_hull_meV_per_atom": 75, "magnetic_order": "ferromagnetic", "kind_of_order_is_decided_in_this_method": false}, "notes_on_the_results": {"notes": ["Spin–orbit coupling, which is left out, takes much of r²SCAN's gap, so the real masses may be far from these, and even several times lighter.", "Electrons, whose edge lies at the zone-boundary point k = (0, 0.5, 1): 1300 mₑ in the ab plane and 40000 along c, with a harmonic mean of 2000. Their density-of-states mass, that of one band with both spins which would hold as many carriers as all their valleys do, is 46.8 mₑ. At the edge's own wavevector, the next band of its spin lies 0.01 eV higher. Among the states within 0.1 eV of the edge, that vertical distance falls to zero. The other spin's edge lies about 1.58 eV higher.", "Holes, whose edge lies at the zone-boundary point k = (0, 0.5, 1): 1900 mₑ in the ab plane and over 100000 along c, with a harmonic mean of 2800. Their density-of-states mass, that of one band with both spins which would hold as many carriers as all their valleys do, is 31.0 mₑ. At the edge's own wavevector, the next band of its spin lies 0.21 eV lower. Among the states within 0.1 eV of the edge, that vertical distance is no smaller. The other spin's edge lies about 3.91 eV lower.", "The gap of these bands, 0.98 eV, is well under HSE06's, 3.76, so their edges may be other states than the real ones, or have other shapes.", "The remaining notes are on the crystal's structure and ground state.", "The ground state's moments on plutonium are the spins alone, without the orbital moments that spin–orbit coupling brings. The real moments on plutonium, and their order, may be quite different, or they may vanish.", "The magnetic order is undecided, since the lowest states are too close to rank with confidence."], "on_the_method": {"known_error": "We have no test on magnets or on bands as narrow as its electrons' and holes', whose masses depend strongly on the functional, and whose real carriers often hop as small polarons."}}, "run_times": {"this_property": ["r²SCAN single point with band energies, 4 runs (12 atoms, 242 k-points, spin-polarised): from 33 s (bands at 36 k-points) to 91 s (bands at 320 k-points) on 16 vCPUs, summing to 3.5 min.", "r²SCAN single point with band energies (12 atoms, 242 k-points, bands at 1 k-point, spin-polarised): 2.8 min on 4 vCPUs (Intel Xeon).", "BoltzTraP2, band interpolation and Boltzmann transport (12 atoms, 4 bands, 35 irreducible k-points): 3 s on 4 vCPUs (AMD EPYC).", "Together these used 67 vCPU-minutes."]}}